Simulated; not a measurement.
{"property": "binding energies and charge levels of a defect pair", "host": "diamond", "formula": "C", "space_group": "Fd-3m", "defect": "Sn on a site of C next to a vacancy of C", "symbol": "Sn_C–v_C", "method": "The defects' values and the gaps are calculated by DFT, and not measured. The main ones are the hybrid HSE06's, with r²SCAN's beside them where those were obtained. The program is the DFT code, a plane-wave PAW code, at 420 eV, with one mean-value k-point in each supercell. In every functional the cell is held at r²SCAN's lattice, and the host's sites and the distances between them are r²SCAN's. At each charge r²SCAN relaxed many starts in the small cell (sites, bonds made or broken, spins and random moves), and the best of those in the main cell. HSE06 then relaxed the best few at the charges that might be stable, with further starts where a carrier might settle on one atom. In the main cell the lowest states' energies add r²SCAN's change from that k-point to a 2×2×2 mesh. Charged cells have Kumagai and Oba's correction (Phys. Rev. B 89, 195205), by our own code, with the static permittivity. Band edges are the perfect crystal's in the same functional, a hybrid's from a coarse mesh plus r²SCAN's change to a fine one, and they aren't shifted to the measured gap. As a check of the size, r²SCAN's lowest structures were relaxed again in the large cell. There is no spin–orbit coupling, dispersion term or vibrational energy. Each run's spin is collinear and fixed. Open shells with no net spin were tried only on dangling bonds in a covalent crystal, or where some moments had turned over by themselves. Holes on separate anions were mostly tried only with parallel spins, so their net spin is undecided.", "known_error": "Against 60 measured levels of pairs, most of them in Si and none a deep one in an oxide, this method's HSE06 missed by 0.09 eV on average and by at most 0.42, so close levels or spins may be in the wrong order, and 14 of the 60 came out metastable or at or beyond a band's edge. Against 18 measured binding energies HSE06 missed by 0.21 eV on average and by at most 0.74, nearly always binding too strongly. Other functionals' values weren't checked against measurements. Levels in wide-gap oxides and nitrides are probably less sure, since they move with the share of exact exchange. The large cell moved about 95% of r²SCAN's levels and bindings by 0.09 eV or less, though it tends to move a layered host's further. Searching 61 defects again, with three times the random moves, found a lower state in HSE06 for 5 of them, by 0.2 to 0.5 eV, and at 7 of 183 stable charges.", "definitions": "The two parts are nearest neighbours of their kinds of site, and an interstitial lies beside its partner or on an atom beside it. A binding energy is the separate parts' energy less the pair's, so it's positive where they attract. At a fixed charge the parts share it in the cheapest way that their counted states allow, which may leave a hole (h⁺) or an electron (e⁻) to the crystal. At a given Fermi level each has its own stable charge, and electrons come and go at that level. A neutral defect is the lowest of its neutral state and its charged ones with their carriers given to the crystal, at the band's edge or self-trapped. Each charge has the lowest sites, shape and spin that were found for it, so a level may join states on unlike sites. Levels are thermodynamic. Stable charges, structures and unlabelled values are HSE06's. A level at or just beyond an edge is of a localised state, and may lie inside the real gap, above all where HSE06's is too narrow. Another functional's values are for the same charges, from its own valence band, and may lie outside its own gap. They're left out where no such state was obtained in it, or its lowest isn't counted. A state isn't counted if a carrier has over 30% of its weight spread on the far half of the atoms, so shallow, hydrogen-like levels are missing, and such a donor or acceptor shows as charged across the gap. Nor is one in which the host breaks down at an extreme charge, by joining its anions with more holes than the parts bring or by further atoms leaving their sites, though most that have a milder charge's shape do count, as do most pairs with v_O at +2. Such states weren't searched in full. A state's energy is its cell's less the perfect cell's, with its electrons exchanged at the valence band's top and no reservoir for its atoms. Its nearest atoms are in Å from its middle. An atom's moment is the spin in its share of the cell, which can be a neighbour's dangling bond's. A small v is a vacancy.", "notes_with_values_in_HSE06_unless_they_name_another_method": ["Some of these results are doubtful; see the notes after them."], "band_gap_eV": {"HSE06": 5.3, "r2SCAN": 4.36}, "binding_energies": {"at_fixed_charge": [{"reaction": "Sn_C(0) + v_C(+2) → Sn_C–v_C(+2)", "binding_eV": {"HSE06": 9.22, "r2SCAN": 9.55, "r2SCAN_in_the_large_cell": 9.55}}, {"reaction": "Sn_C(0) + v_C(+1) → Sn_C–v_C(+1)", "binding_eV": {"HSE06": 9.49, "r2SCAN": 9.67, "r2SCAN_in_the_large_cell": 9.61}}, {"reaction": "Sn_C(0) + v_C(0) → Sn_C–v_C(0)", "binding_eV": {"HSE06": 9.56, "r2SCAN": 9.62, "r2SCAN_in_the_large_cell": 9.57}}, {"reaction": "Sn_C(0) + v_C(-1) → Sn_C–v_C(-1)", "binding_eV": {"HSE06": 9.53, "r2SCAN": 9.54, "r2SCAN_in_the_large_cell": 9.49}}, {"reaction": "Sn_C(0) + v_C(-2) → Sn_C–v_C(-2)", "binding_eV": {"HSE06": 11.22, "r2SCAN": 11.04, "r2SCAN_in_the_large_cell": 10.97}}], "by_fermi_level_in_HSE06": [{"fermi_level": "the valence band's top", "reaction": "Sn_C(0) + v_C(+2) → Sn_C–v_C(+2)", "binding_eV": {"HSE06": 9.22}}, {"fermi_level": "mid-gap", "reaction": "Sn_C(0) + v_C(-1) → Sn_C–v_C(-1)", "binding_eV": {"HSE06": 9.53}}, {"fermi_level": "the conduction band's bottom", "reaction": "Sn_C(0) + v_C(-2) → Sn_C–v_C(-2)", "binding_eV": {"HSE06": 11.22}}], "between_neutral_defects_in_HSE06": {"binding_eV": {"HSE06": 9.56}, "with_their_carriers_in_the_crystal": []}}, "stable_charges_in_HSE06": [2, 1, 0, -1, -2], "charge_transition_levels": [{"transition": "(+2/+1)", "above_valence_band_eV": {"HSE06": 0.02, "r2SCAN": -0.25, "r2SCAN_in_the_large_cell": -0.19}, "below_conduction_band_in_HSE06_eV": 5.29}, {"transition": "(+1/0)", "above_valence_band_eV": {"HSE06": 0.68, "r2SCAN": 0.44, "r2SCAN_in_the_large_cell": 0.43}, "below_conduction_band_in_HSE06_eV": 4.63}, {"transition": "(0/-1)", "above_valence_band_eV": {"HSE06": 2.28, "r2SCAN": 1.86, "r2SCAN_in_the_large_cell": 1.88}, "below_conduction_band_in_HSE06_eV": 3.03}, {"transition": "(-1/-2)", "above_valence_band_eV": {"HSE06": 3.1, "r2SCAN": 2.71, "r2SCAN_in_the_large_cell": 2.71}, "below_conduction_band_in_HSE06_eV": 2.2}], "parts_alone": {"Sn_C": {"stable_charges_in_HSE06": [0], "charge_transition_levels": []}, "v_C": {"stable_charges_in_HSE06": [2, 1, 0, -1, -2], "charge_transition_levels": [{"transition": "(+2/+1)", "above_valence_band_eV": {"HSE06": 0.28, "r2SCAN": -0.13, "r2SCAN_in_the_large_cell": -0.12}, "below_conduction_band_in_HSE06_eV": 5.02}, {"transition": "(+1/0)", "above_valence_band_eV": {"HSE06": 0.75, "r2SCAN": 0.38, "r2SCAN_in_the_large_cell": 0.4}, "below_conduction_band_in_HSE06_eV": 4.55}, {"transition": "(0/-1)", "above_valence_band_eV": {"HSE06": 2.24, "r2SCAN": 1.79, "r2SCAN_in_the_large_cell": 1.8}, "below_conduction_band_in_HSE06_eV": 3.06}, {"transition": "(-1/-2)", "above_valence_band_eV": {"HSE06": 4.79, "r2SCAN": 4.21, "r2SCAN_in_the_large_cell": 4.19}, "below_conduction_band_in_HSE06_eV": 0.52}]}}, "states": [{"method": "HSE06, with r²SCAN's change to the finer mesh in its energy", "charge": 2, "stable_for_fermi_levels_eV": [0.0, 0.02], "net_spin_μB": 0, "structure": "One Sn lies about midway between a 4-fold site of C and a 4-fold site of C, both empty, with 12 C at 2.10 to 2.69 Å.", "energy_eV": {"HSE06": -5516.336}, "of_which_Kumagai_Oba_correction_eV": 1.362, "nearest_atoms": ["Sn 0.00 0.00 0.00", "C -1.43 0.59 1.43", "C 1.43 -0.59 -1.43", "C -0.59 1.43 -1.43", "C 1.43 1.43 0.59", "C -1.43 -1.43 -0.59", "C 0.59 -1.43 1.43"]}, {"method": "HSE06, with r²SCAN's change to the finer mesh in its energy", "charge": 1, "stable_for_fermi_levels_eV": [0.02, 0.68], "net_spin_μB": 1, "structure": "One Sn lies about midway between a 4-fold site of C and a 4-fold site of C, both empty, with 12 C at 2.09 to 2.70 Å. Its largest moments, in μB, are 0.25 on C and 0.25 on C.", "energy_eV": {"HSE06": -5516.32}, "of_which_Kumagai_Oba_correction_eV": 0.405, "nearest_atoms": ["Sn 0.00 0.00 0.00", "C 1.42 -1.42 -0.59", "C -1.42 1.42 0.59", "C 1.42 0.59 1.43", "C 0.59 1.42 -1.43", "C -0.59 -1.42 1.43", "C -1.42 -0.59 -1.43"]}, {"method": "HSE06, with r²SCAN's change to the finer mesh in its energy", "charge": 0, "stable_for_fermi_levels_eV": [0.68, 2.28], "net_spin_μB": 2, "structure": "One Sn lies about midway between a 4-fold site of C and a 4-fold site of C, both empty, with 12 C at 2.09 to 2.70 Å. Its largest moments, in μB, are 0.25 on C, 0.25 on C, 0.25 on C, 0.25 on C, 0.25 on C and 0.25 on C.", "energy_eV": {"HSE06": -5515.642}, "of_which_Kumagai_Oba_correction_eV": 0, "nearest_atoms": ["Sn 0.00 0.00 0.00", "C 1.42 0.59 1.42", "C 0.59 1.42 -1.42", "C 1.42 -1.42 -0.59", "C -0.59 -1.42 1.42", "C -1.42 1.42 0.59", "C -1.42 -0.59 -1.42"]}, {"method": "HSE06, with r²SCAN's change to the finer mesh in its energy", "charge": -1, "stable_for_fermi_levels_eV": [2.28, 3.1], "net_spin_μB": 1, "structure": "One Sn lies about midway between a 4-fold site of C and a 4-fold site of C, both empty, with 12 C at 2.08 to 2.70 Å. Its largest moments, in μB, are 0.20 on C, 0.20 on C, 0.19 on C and 0.19 on C.", "energy_eV": {"HSE06": -5513.367}, "of_which_Kumagai_Oba_correction_eV": 0.168, "nearest_atoms": ["Sn 0.00 0.00 0.00", "C -1.41 0.59 1.41", "C 1.41 -0.59 -1.41", "C 1.41 1.43 0.59", "C -0.59 1.43 -1.41", "C -1.41 -1.43 -0.59", "C 0.59 -1.43 1.41"]}, {"method": "HSE06, with r²SCAN's change to the finer mesh in its energy", "charge": -2, "stable_for_fermi_levels_eV": [3.1, 5.3], "net_spin_μB": 0, "structure": "One Sn lies about midway between a 4-fold site of C and a 4-fold site of C, both empty, with 12 C at 2.09 to 2.70 Å.", "energy_eV": {"HSE06": -5510.268}, "of_which_Kumagai_Oba_correction_eV": 0.93, "nearest_atoms": ["Sn 0.00 0.00 0.00", "C 0.59 1.42 -1.41", "C 1.42 0.59 1.42", "C -1.42 -0.59 -1.41", "C -0.59 -1.42 1.42", "C 1.42 -1.42 -0.59", "C -1.42 1.42 0.59"]}], "search": {"charges_tried": [-4, -3, -2, -1, 0, 1, 2, 3, 4], "r2SCAN_relaxations_in_the_small_cell": 226, "r2SCAN_relaxations_in_the_main_cell": 12, "HSE06_relaxations": 5}, "host_crystal": {"lattice": "relaxed in r²SCAN", "primitive_cell_Å": ["0.0000 1.7800 -1.7800", "-1.7800 -1.7800 0.0000", "0.0000 1.7800 1.7800"], "atoms_Å": ["C -1.3350 0.4450 -1.3350", "C -0.4450 1.3350 1.3350"], "static_permittivity_in_r2SCAN_xx_yy_zz": [5.8, 5.8, 5.8], "supercells": {"small": {"atoms": 96, "nearest_image_Å": 8.7}, "main": {"atoms": 216, "nearest_image_Å": 10.7, "matrix": [[-3, 0, 3], [-3, 0, -3], [-3, -6, -3]], "k_point": [0.23, -0.23, -0.25]}, "large": {"atoms": 512, "nearest_image_Å": 14.2}}}, "notes_on_the_results": {"notes_with_values_in_HSE06_unless_they_name_another_method": ["v_C(0) has another spin within 0.1 eV, so its spin is undecided."]}, "run_times": ["search of many r²SCAN relaxations, four at a time, in the small cell, 13 runs (95 to 96 atoms): 148 to 682 s each on 16 vCPUs (AMD EPYC).", "r²SCAN relaxation, in the main cell, 16 runs: 29 to 134 s each on 8 vCPUs (AMD EPYC, Intel Xeon).", "HSE06 band edges, in the primitive cell (2 atoms): 8 s on 32 vCPUs (AMD EPYC).", "r²SCAN band edges, in the primitive cell, 2 runs (2 atoms): 6 to 27 s each on 32 vCPUs (AMD EPYC).", "HSE06 relaxation, in the main cell, 6 runs: 4 to 10 s each on one H100.", "r²SCAN single point, in the main cell on 2×2×2 k-points, 14 runs: 35 to 121 s each on 16 vCPUs (AMD EPYC).", "r²SCAN single point, in the main cell, 5 runs: 20 to 47 s each on 8 vCPUs (AMD EPYC).", "r²SCAN relaxation, in the large cell: 44 s on 32 vCPUs (AMD EPYC).", "r²SCAN relaxation, in the large cell, 5 runs: 5 to 9 s each on one H100."]}